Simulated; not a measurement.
{"formula": "Ta3MnFe8", "space_group": "R3m", "property": "orbital make-up of the electronic states", "method": {"name": "r²SCAN, with Löwdin's projections of the states", "program": "our DFT code", "known_error": "In our tests on 61 crystals, our DFT code and VASP agreed within 0.05 eV on a centre and 1 point on a share nine times in ten, but another choice of orbitals often changes a share by 10 to 60% of itself, and typically moves a centre by 0.1 eV, or by 0.3 for an early metal's d and 0.7 for a metal's p."}, "notes": ["Our DFT code projects the states on free atoms' orbitals, made orthogonal by Löwdin's method, and our own script averages over energy, so counts and shares are approximate.", "A shell's centre is the mean energy of the middle 80% of its filled states, over all its element's atoms, and its marks are the means around their 10% and 90% points. Its count includes its share of the bonds, so a formally empty shell has one too.", "Energies are from the Fermi level, and states are counted down to −12 eV, or −17 for Ta 5d. A shell may have gaps between its marks, so its centre is a mean and needn't be a level. Weight in a distant band can pull a mark far out, and the centre too.", "Densities of states are of both spins, and are converged to about 5%, except beside narrow peaks and in dips. Those at the Fermi level are averaged over about 0.1 eV, so beside a steep edge they take in its tail.", "The rest of the states lies in shells that aren't named, such as most elements' outer s, or in no orbital, as between the atoms. Most metals' empty p shells aren't projected on, so their neighbours' counts and shares take in part of that weight.", "These states are calculated without spin–orbit coupling, which would split Ta 5d.", "The remaining notes are on the crystal's structure and ground state.", "r²SCAN can give a metal moments that are too large, or that the real one lacks, and can choose the wrong order."], "values": {"filled_shells": {"Ta 5d": {"electrons_per_atom": 4.1, "centre_eV": -2.73, "lower_mark_eV": -5.0, "upper_mark_eV": -0.8}, "Mn 3d": {"electrons_per_atom": 5.6, "centre_eV": -2.53, "lower_mark_eV": -4.3, "upper_mark_eV": -1.2}, "Fe 3d": {"electrons_per_atom": 6.8, "centre_eV": -2.68, "lower_mark_eV": -4.6, "upper_mark_eV": -1.1}}, "states_at_the_fermi_level_per_eV_per_atom": 0.57, "mean_states_per_eV_per_atom_in_ranges_from_the_fermi_level": {"−1.5 to 0 eV": 0.96, "−0.3 to 0 eV": 0.53, "0 to 0.3 eV": 0.74, "0 to 1.5 eV": 0.88}, "shares_at_the_fermi_level_percent": {"Fe 3d": 51, "Ta 5d": 34, "Mn 3d": 3, "the rest": 13}, "states_at_the_fermi_level_per_eV_per_atom_of_its_element": {"Ta 5d": 0.76, "Mn 3d": 0.18, "Fe 3d": 0.43}}, "structure": {"cell": {"a": 4.819, "c": 23.648}, "sites": [["Ta", "3a", 0, 0, 0], ["Ta", "3a", 0, 0, 0.1269], ["Ta", "3a", 0, 0, 0.5065], ["Mn", "3a", 0, 0, 0.6282], ["Fe", "3a", 0, 0, 0.3152], ["Fe", "3a", 0, 0, 0.8151], ["Fe", "9b", 0.1667, 0.8333, 0.3985], ["Fe", "9b", 0.1671, 0.8329, 0.8987]], "relaxed_in": "r²SCAN", "starting_structure": "a calculated one from the Alexandria database"}, "ground_state": {"method": "r²SCAN", "program": "our DFT code", "energy_above_hull_meV_per_atom": 0, "magnetic_order": "ferrimagnetic"}, "notes_on_the_results": {"notes": ["Within 1.5 eV of the Fermi level the density of states, per eV and atom and averaged over about 0.1 eV, is highest (1.99) at the lower end of that range. Within 1.5 eV of the Fermi level it is lowest (0.39) at −0.60 eV."]}, "run_times": {"this_property": ["Our DFT code, r²SCAN single point with density of states (12 atoms, 9×9×9 k-mesh, 16×16×16 k-mesh for the density of states, spin-polarised): 2.9 min on 16 vCPUs (AMD EPYC)."]}}